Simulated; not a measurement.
{"formula": "Ca2Pd5Au12", "space_group": "R-3m", "property": "Mössbauer parameters", "of": {"nucleus": "197Au"}, "method": {"name": "r²SCAN", "program": "dft", "known_error": "Those of linear gold(I) were 11 to 38% too small, and those of square-planar gold(III) up to 1.9 mm/s off, most of all where the measured one is near zero."}, "notes": ["Spin–orbit coupling is left out, which can move the gradients at and beside Au. In our tests it moved some heavy elements' by next to nothing, and Bi's in Bi₂Se₃ by over half."], "structure": {"cell": {"a": 9.44, "c": 13.825}, "sites": [["Ca", "6c", 0, 0, 0.3242], ["Pd", "6c", 0, 0, 0.1006], ["Pd", "9d", 0.5, 0, 0.5], ["Au", "18f", 0.303, 0, 0], ["Au", "18h", 0.1662, 0.8338, 0.1811]], "relaxed_in": "r²SCAN", "starting_structure": "a calculated one from the Alexandria database"}, "values": {"sites": {"Au1": {"isomer_shift_mm_per_s": null, "quadrupole_splitting_mm_per_s": -1.78, "Vzz_1e21_V_per_m2": -16.7, "asymmetry": 0.21, "Vzz_axis": "at 23° to its shortest bond (to Pd)"}, "Au2": {"isomer_shift_mm_per_s": null, "quadrupole_splitting_mm_per_s": -2.25, "Vzz_1e21_V_per_m2": -20.3, "asymmetry": 0.52, "Vzz_axis": "at right angles to c"}}}, "ground_state": {"method": "r²SCAN", "program": "dft", "energy_above_hull_meV_per_atom": 29, "magnetic_order": "none"}, "notes_on_the_results": {"notes": ["The parameters are for atoms at rest. Velocities are for the γ ray of 77.3 keV. The splitting has the sign of eQVzz, for the ground level's tabulated quadrupole moment Q of +547 mb (Stone, IAEA, INDC(NDS)-0833, 2021). A site's number counts its element's sites in the structure's order.", "At Au1 the isomer shift comes out as +1.11 mm/s.", "At Au2 the isomer shift comes out as +1.23 mm/s.", "By Löwdin's projections in the DFT code, Au1's d orbitals hold 9.75 electrons, and dxy + dx²−y² − (dxz + dyz)/2 − dz² is +0.04, with z along the axis of Vzz; Au2's d orbitals hold 9.73 electrons, and dxy + dx²−y² − (dxz + dyz)/2 − dz² is +0.04, with z along the axis of Vzz. These counts move charge from anions to cations, so they compare only between sites with like neighbours, and to about 0.03 electron. A positive imbalance makes Vzz more positive, but uneven p orbitals, which aren't counted, often outweigh it.", "The isomer shift is against a source in Pt, from the density at the nucleus by a straight line that is fitted to the measured shifts of 12 sites. It misses those by nearly a fifth of their range, so the shift isn't given as a value."]}, "run_times": {"this_property": ["r²SCAN single point with electric field gradients (19 atoms, 9×9×9 k-mesh): 32 s on 16 vCPUs (Intel Xeon).", "r²SCAN single point with electric field gradients on a coarser k-mesh as a check (19 atoms, 7×7×7 k-mesh): 2.7 min on 4 vCPUs (Intel Xeon).", "r²SCAN single point (19 atoms, 7×7×7 k-mesh): 43 s on 16 vCPUs (Intel Xeon).", "Together these used 31 vCPU-minutes."]}}